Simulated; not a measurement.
{"formula": "FeInF6", "space_group": "P-31c", "property": "Bader charges", "method": {"name": "r²SCAN+U (U = 2.5 eV on Fe), with Bader's analysis of the density", "program": "our DFT code", "known_error": "In our tests on over 100 crystals, our DFT code's and VASP's mean charges of an element differed by 0.01 e in the median, and by about 0.3 e at most, in perchlorates, where our DFT code's match a calculation with all the electrons."}, "notes": ["A Bader charge is not an oxidation state: in a salt it's usually smaller, and in an alloy it also counts how the atoms share the space.", "Our own script averages the atoms' charges, and gives any maximum of the density on a bond between two like atoms of a non-metal or metalloid to those atoms.", "The remaining notes are on the crystal's structure and ground state.", "In our tests on five chlorides and bromides, the gap in r²SCAN with a U was up to 1.5 eV too narrow. We have tested no fluoride, whose gap may be several eV too narrow.", "r²SCAN+U can choose the wrong magnetic order, or give one to a crystal that really has none."], "values": {"mean_charges_e": {"Fe": 2.18, "In": 2.25, "F": -0.74}, "mean_basin_volumes_Å3": {"Fe": 7.2, "In": 11.1, "F": 14.4}}, "structure": {"cell": {"a": 5.055, "c": 9.48}, "sites": [["Fe", "2c", "1/3", "2/3", 0.25], ["In", "2b", 0, 0, 0], ["F", "12i", 0.0331, 0.3484, 0.1292]], "relaxed_in": "r²SCAN+U (U = 2.5 eV on Fe)", "starting_structure": "a calculated one from the Alexandria database"}, "ground_state": {"method": "r²SCAN+U", "program": "our DFT code", "energy_above_hull_meV_per_atom": 13, "magnetic_order": "antiferromagnetic"}, "run_times": {"this_property": ["Our DFT code, r²SCAN+U single point with Bader charges (16 atoms, 256 k-points, spin-polarised): 23 s on 16 vCPUs (AMD EPYC)."]}}